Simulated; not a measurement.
{"formula": "Pr2MgNi2", "space_group": "P4/mbm", "property": "shifts of the vibrations at Γ with pressure", "method": {"name": "harmonic modes at Γ, from force constants by perturbation theory in r²SCAN, in cells with 2% less and more volume, with the shape and atoms relaxed", "program": "Our DFT code, with our own scripts for the modes and their slopes", "known_error": "In our only test on a metal, Sb, the slope was nearly twice the measured one, while in 14 insulators without moments, half of 62 measured slopes, all under 10 cm⁻¹ per GPa, were met within 0.4."}, "notes": ["A Grüneisen parameter is −d ln ν/d ln V, and a slope is that times the frequency over the bulk modulus, both at zero pressure and 0 K.", "In our tests, two codes' Grüneisen parameters differed by up to 0.15 for lines above 170 cm⁻¹, and mostly by up to 0.4 for those from 90 to 150, and none under 90 was compared. For a line near 90 cm⁻¹ that pressure softens fast, they were −5.9 and −4.4.", "In our tests on 20 non-magnetic metals in r²SCAN, 1.5 times the k-points along each axis changed the highest line's Grüneisen parameter by 3% or less in 18, and by 10 and 14% in the other two.", "The k-points can move a metal's low modes far: in our tests a denser mesh raised one by half in one metal, and made a large imaginary one real in another.", "Our tests of these vibrations against measurement had no crystal with a partly filled 4f shell in the core.", "The remaining notes are on the crystal's structure and ground state.", "Pr is calculated as trivalent, with its 4f electrons held in the core, so their moment and levels are left out. Its PAW file is pslibrary's, regenerated with an added f projector that was set by agreement with VASP."], "caution": "Some of these results are doubtful; see the notes after them.", "structure": {"cell": {"a": 7.547, "c": 3.893}, "sites": [["Pr", "4g", 0.1764, 0.6764, 0], ["Mg", "2b", 0, 0, 0.5], ["Ni", "4h", 0.3845, 0.8845, 0.5]], "relaxed_in": "r²SCAN", "starting_structure": "a calculated one from the Materials Project"}, "values": {"highest_mode_slope_cm-1_per_GPa": 3.5, "highest_mode_gruneisen_parameter": 0.99, "least_gruneisen_parameter_of_modes_from_50_cm-1": 0.4, "modes": [{"frequency_cm-1": 66, "symmetry": "A1g", "allowed_in": "Raman", "gruneisen_parameter": 0.4, "slope_cm-1_per_GPa": 0.5, "kinetic_energy_and_motion": "Pr 86%"}, {"frequency_cm-1": 71, "symmetry": "B1u", "allowed_in": "neither Raman nor infrared", "gruneisen_parameter": 2.1, "slope_cm-1_per_GPa": 2.4, "kinetic_energy_and_motion": "Pr 84%, Ni 16%"}, {"frequency_cm-1": 73, "symmetry": "B1g", "allowed_in": "Raman", "gruneisen_parameter": 0.8, "slope_cm-1_per_GPa": 0.9, "kinetic_energy_and_motion": "Pr 71%, Ni 29%"}, {"frequency_cm-1": 74, "symmetry": "Eu", "allowed_in": "infrared", "gruneisen_parameter": 1.8, "slope_cm-1_per_GPa": 2.2, "kinetic_energy_and_motion": "Pr 64%, Ni 24%"}, {"frequency_cm-1": 82, "symmetry": "A2g", "allowed_in": "neither Raman nor infrared", "gruneisen_parameter": 0.4, "slope_cm-1_per_GPa": 0.6, "kinetic_energy_and_motion": "Pr 71%, Ni 29%"}, {"frequency_cm-1": 82, "symmetry": "Eg", "allowed_in": "Raman", "gruneisen_parameter": 1.1, "slope_cm-1_per_GPa": 1.5, "kinetic_energy_and_motion": "Pr 90%"}, {"frequency_cm-1": 85, "symmetry": "B1g", "allowed_in": "Raman", "gruneisen_parameter": 2.3, "slope_cm-1_per_GPa": 3.2, "kinetic_energy_and_motion": "Ni 71%, Pr 29%"}, {"frequency_cm-1": 102, "symmetry": "Eu", "allowed_in": "infrared", "gruneisen_parameter": 2.1, "slope_cm-1_per_GPa": 3.4, "kinetic_energy_and_motion": "Ni 89%"}, {"frequency_cm-1": 104, "symmetry": "A2g", "allowed_in": "neither Raman nor infrared", "gruneisen_parameter": 2.4, "slope_cm-1_per_GPa": 4.1, "kinetic_energy_and_motion": "Ni 71%, Pr 29%"}, {"frequency_cm-1": 113, "symmetry": "B1u", "allowed_in": "neither Raman nor infrared", "gruneisen_parameter": 1.5, "slope_cm-1_per_GPa": 2.7, "kinetic_energy_and_motion": "Ni 84%, Pr 16%"}, {"frequency_cm-1": 117, "symmetry": "Eu", "allowed_in": "infrared", "gruneisen_parameter": 1.9, "slope_cm-1_per_GPa": 3.7, "kinetic_energy_and_motion": "Ni 58%, Pr 39%"}, {"frequency_cm-1": 119, "symmetry": "B2g", "allowed_in": "Raman", "gruneisen_parameter": 1.9, "slope_cm-1_per_GPa": 3.6, "kinetic_energy_and_motion": "Pr 71%, Ni 29%"}, {"frequency_cm-1": 121, "symmetry": "Eg", "allowed_in": "Raman", "gruneisen_parameter": 1.7, "slope_cm-1_per_GPa": 3.3, "kinetic_energy_and_motion": "Ni 90%"}, {"frequency_cm-1": 122, "symmetry": "A2u", "allowed_in": "infrared", "gruneisen_parameter": 2.4, "slope_cm-1_per_GPa": 4.7, "kinetic_energy_and_motion": "Ni 71%, Pr 28%"}, {"frequency_cm-1": 157, "symmetry": "B2g", "allowed_in": "Raman", "gruneisen_parameter": 0.8, "slope_cm-1_per_GPa": 1.9, "kinetic_energy_and_motion": "Ni 71%, Pr 29%"}, {"frequency_cm-1": 164, "symmetry": "A1g", "allowed_in": "Raman", "gruneisen_parameter": 1.3, "slope_cm-1_per_GPa": 3.5, "kinetic_energy_and_motion": "Ni 86%"}, {"frequency_cm-1": 196, "symmetry": "Eu", "allowed_in": "infrared", "gruneisen_parameter": 1.58, "slope_cm-1_per_GPa": 5.0, "kinetic_energy_and_motion": "Mg 96%"}, {"frequency_cm-1": 209, "symmetry": "A1u", "allowed_in": "neither Raman nor infrared", "gruneisen_parameter": 0.97, "slope_cm-1_per_GPa": 3.3, "kinetic_energy_and_motion": "Mg 100%"}, {"frequency_cm-1": 213, "symmetry": "Eu", "allowed_in": "infrared", "gruneisen_parameter": 1.6, "slope_cm-1_per_GPa": 5.5, "kinetic_energy_and_motion": "Mg 81%, Pr 18%"}, {"frequency_cm-1": 217, "symmetry": "A2u", "allowed_in": "infrared", "gruneisen_parameter": 0.99, "slope_cm-1_per_GPa": 3.5, "kinetic_energy_and_motion": "Mg 94%"}], "bulk_modulus_GPa": 62, "percent_change_of_axes_for_1_percent_of_volume": {"a": 0.36, "c": 0.28}}, "ground_state": {"method": "r²SCAN", "program": "our DFT code", "energy_above_hull_meV_per_atom": 0, "magnetic_order_without_4f_moments": "none"}, "notes_on_the_results": {"notes": ["If it's really a metal, free electrons largely hide the infrared lines.", "A separate calculation of its harmonic spectrum, by frozen waves, found no imaginary mode at its own wavevectors."]}, "run_times": {"this_property": ["Our DFT code, r²SCAN relaxation in a fixed cell, 5 runs (10 atoms, 400 k-points): from 12 s (1 step) to 19 s (4 steps) on 16 vCPUs, summing to 79 s.", "Our DFT code, r²SCAN DFPT Γ-point phonons with their ground state, 3 runs (10 atoms, 400 k-points): 6.5 to 12 min each on 16 vCPUs (AMD EPYC), summing to 27 min.", "Together these used 7.6 vCPU-hours."]}}